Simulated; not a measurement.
{"formula": "BaGeTeO6", "space_group": "P-31c", "property": "refractive index and optical absorption", "method": {"name": "r²SCAN by independent particles, moved to HSE06's gap, without excitons, local fields, phonons or spin–orbit coupling", "program": "dft", "known_error": "In our tests on 54 crystals with direct gaps over 1.2 eV, it missed the refractive index measured below the gap by 3% on average, while Abbe numbers were about a quarter too high, and absorption near the edge was often only half the measured."}, "notes": ["If p, d or f levels of Te form a band edge, spin–orbit coupling mixes them, which can brighten a weak or forbidden transition, though not one that parity forbids.", "The remaining notes are on the crystal's structure and ground state.", "The gap in r²SCAN is typically 20 to 30% too narrow, by our tests."], "structure": {"cell": {"a": 5.11, "c": 11.698}, "sites": [["Ba", "2b", 0, 0, 0], ["Ge", "2c", "1/3", "2/3", 0.25], ["Te", "2d", "2/3", "1/3", 0.25], ["O", "12i", 0.0039, 0.3886, 0.1572]], "relaxed_in": "r²SCAN", "starting_structure": "a calculated one from the Alexandria database"}, "values": {"refractive_index_at_long_wavelengths": 1.79, "electronic_permittivity": 3.2, "refractive_index_at_589_nm": 1.81, "refractive_index_at_589_nm_by_polarisation": {"across c": 1.82, "along c": 1.79}, "birefringence_at_long_wavelengths": 0.023, "birefringence_at_589_nm": 0.025, "abbe_number": 49, "onset_of_direct_absorption_at_1_per_μm_eV": 5.62, "onset_above_band_gap_eV": 0.57, "onset_of_direct_absorption_at_10_per_μm_eV": 5.89, "direct_absorption_at_589_nm_per_μm": 0, "efficiency_of_an_ideal_solar_cell_0.5_μm_thick_by_direct_absorption_percent": 0.0}, "ground_state": {"method": "r²SCAN", "program": "dft", "energy_above_hull_meV_per_atom": 0, "magnetic_order": "none"}, "notes_on_the_results": {"notes": ["Every transition is moved up by 1.11 eV, which makes the least direct gap 5.17 eV, as in HSE06. The band gap in HSE06 is 5.04 eV, and without phonons nothing is absorbed between the two.", "The transition across r²SCAN's least direct gap, at Γ, is forbidden or nearly so: its Kane energy 2|p|²/m is under 0.01 eV. The first transition at that point whose mean Kane energy is 1 eV or more lies 0.48 eV higher.", "Direct absorption that is under 1 per μm, but can still matter in a thick piece, begins at the least direct gap of 5.17 eV.", "The polarisations' onsets lie close together: their spread, from where one reaches 1 per μm to where all do, is 0.06 eV.", "Up to 12 eV, the mean ε₂, smoothed by 0.1 eV, has peaks of 2.1 at 6.9 eV, 5.1 at 10.6 eV and 5.1 at 11.1 eV.", "The onsets share the error of HSE06's gap. In our tests on crystals other than halides to which it gave 4 to 6 eV, HSE06 missed 14 measured band gaps by 0.4 eV on average, nearly always too narrow, and 28 edges of absorption by as much, either way."]}, "run_times": {"this_property": ["HSE06 single point with band energies (18 atoms, 32 k-points, bands at 1 k-point): 18 s on 16 vCPUs (AMD EPYC).", "r²SCAN single point with independent-particle optics (18 atoms, 75 k-points, 142 bands, k·p interpolation between the k-points): 35 s on 4 vCPUs (AMD EPYC).", "r²SCAN single point with independent-particle optics (18 atoms, 75 k-points, 1 k-point for the optics, 42 empty bands): 14 s on 4 vCPUs (AMD EPYC).", "Together these used 8.1 vCPU-minutes."]}}